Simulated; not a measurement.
{"formula": "Co2Te3Se", "space_group": "C2/m", "property": "band gap", "method": {"name": "HSE06, without phonons or spin–orbit coupling, but for the values that name the coupling", "program": "our DFT code", "known_error": "In our tests HSE06 closed several narrow gaps, of up to 0.3 eV, and an optical one of 0.75 eV. A zero can also be false where the real crystal has a lower symmetry."}, "notes": ["The calculation keeps the crystal's symmetry, so it could miss a gap that needs orbitals or charges to order, or atoms to pair."], "structure": {"cell": {"a": 12.623, "b": 3.677, "c": 12.698, "beta": 119.6}, "sites": [["Co", "4i", 0.2473, 0, 0.3687], ["Co", "4i", 0.2483, 0, 0.867], ["Te", "4i", 0.1298, 0, 0.4846], ["Te", "4i", 0.1326, 0, 0.984], ["Te", "4i", 0.3806, 0, 0.7709], ["Se", "4i", 0.3583, 0, 0.2635]], "relaxed_in": "r²SCAN+rVV10", "starting_structure": "a calculated one from the Alexandria database"}, "values": {"band_gap_eV": 0.0, "band_gap_with_spin_orbit_eV": 0.0}, "ground_state": {"method": "r²SCAN+rVV10", "program": "our DFT code", "energy_above_hull_meV_per_atom": 40, "band_gap_eV": 0.0, "band_gap_with_spin_orbit_eV": 0.0, "magnetic_order": "none"}, "repeats": [{"of": "relaxation and ground state", "report": ["VASP relaxed Co₂Te₃Se again in r²SCAN+rVV10, from our DFT code's structure but with its own starting spins, with VASP's own PAW files and energies of the elements. Our DFT code's values are in brackets.", "It has space group C2/m, with a = 12.644 Å (12.623 Å), b = 3.679 Å (3.677 Å), c = 12.733 Å (12.698 Å), β = 119.93° (119.60°), and no atom shifted by more than 0.015 Å within the cell.", "Formation energy: −0.186 eV per atom (−0.195).", "Volume: 21.39 Å³ per atom (21.35).", "Gap in HSE06: 0.00 eV (0.00).", "Gap in r²SCAN+rVV10: 0.00 eV (0.00)."], "run_times": {"this_calculation": ["The learned potential PET-OMat, finite-difference Hessian to precondition DFT's relaxation, 2 runs (12 atoms): 8 to 11 s each on 4 vCPUs (AMD EPYC).", "Our DFT code, HSE06 single point with band energies (12 atoms, 5 k-points, bands at 2 k-points): 45 s on 16 vCPUs (AMD EPYC)."]}}, {"of": "HSE06 with spin–orbit coupling", "report": ["HSE06 with spin–orbit coupling couldn't be repeated in VASP, which repeats only a gap that is there both with the coupling and without it."]}], "notes_on_the_results": {"notes": ["When HSE06 is made self-consistent with spin–orbit coupling, there is still no gap."]}, "run_times": {"this_property": ["Our DFT code, HSE06 single point with band energies (12 atoms, 64 k-points, bands at 8 k-points): 47 s on 16 vCPUs (AMD EPYC).", "Our DFT code, HSE06 single point (12 atoms, 64 k-points): 36 s on 16 vCPUs (AMD EPYC).", "Our DFT code, r²SCAN+SOC single point with band energies (12 atoms, 135 k-points, with a search for the band edges over many further k-points): 1.9 min on 16 vCPUs (AMD EPYC).", "Our DFT code, HSE06+SOC single point with band energies (12 atoms, 64 k-points, bands at 1 k-point): 3.7 min on 32 vCPUs (AMD EPYC).", "Our DFT code, r²SCAN single point (12 atoms, 36 k-points): 11 s on 4 vCPUs (AMD EPYC).", "Our DFT code, r²SCAN single point (12 atoms, 432 k-points): 15 s on 16 vCPUs (AMD EPYC).", "Our DFT code, r²SCAN single point with band energies (12 atoms, 225 k-points, bands at 225 k-points): 25 s on 16 vCPUs (AMD EPYC).", "Together these used 3.0 vCPU-hours."]}}